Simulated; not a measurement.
{"material": "amorphous SiO₂/largely crystalline HfO₂ with an oxide layer of 75% Sr and 25% Ga", "family": "dipole layers between amorphous silica and largely crystalline hafnia", "design": {"dopant": "Sr", "codopant": "Ga", "share": 25}, "added_cations_1e14_per_cm2": {"Ga": 1.81, "Sr": 5.44}, "method": "Learned potentials made this structure. NEP89 quenched the two films, and PET-MAD relaxed them, and then, with every mass set to 25 u, melted the middle of the stack at 5000 K, held it at 3200 K for 4.5 ps, cooled it to 1400 K in 9 ps and then to 100 K, and relaxed it. r²SCAN at 500 eV (PAW, Γ point, dipole correction) then relaxed it for up to 12 steps, towards 0.12 eV/Å. Atoms tagged 0 stayed where the potentials put them, and those tagged 2 moved as one body. The undoped stacks' and crystalline oxides' values were calculated beforehand in the DFT code, with the same PAW files. A threshold shift is the vacuum step of a blank, which is the same stack with a layer of HfO₂, less this stack's.", "check_against_measurements": "This method missed its check: for six elements, differences between mean shifts were 0.32 V off, where 0.25 was allowed and predicting no change gives 0.44. That supports a large change's direction, and not its size. The other quantities are unchecked. No measured shift was compared for Ga. Measured with Sr alone, in other stacks: the most negative of five caps of unknown dose (Kirsch et al., Applied Physics Letters, 2008), whose shifts were 0.25 to 0.6 V in size (Sivasubramani et al., VLSI Symposium 2007).", "limits": "There is no silicon channel, gate metal or fixed charge, and the layer was put at the interface by hand. The potentials have no explicit long-range electrostatics. PET-MAD's energies favour large dipoles more than r²SCAN's do, so it probably exaggerates differences between layers. The slab's free faces can set its gap. The melt's height is fixed by an assumed volume for each oxide, which the added thickness mostly repeats.", "note": "This is one small glass. Its step scatters from glass to glass by 0.6 to 1.2 V, depending on the layer, so only the mean of many is a prediction. A state's shares are as the DFT code divides it among the atoms, and another division would give other shares.", "zero_of_the_shifts": "The blank only adds HfO₂ to HfO₂, which should shift nothing, yet its vacuum step lies 0.26 ± 0.05 V from that of the stack with no layer, for an unknown cause. So the zero of these shifts is unsure by about that much, and those from the blank were mostly more negative than the measured ones.", "threshold_shift_of_all_cells_V": {"mean": -0.777, "standard_error": 0.074, "cells": 128, "mean_from_the_stack_with_no_layer": -0.512}, "r2SCAN": {"vacuum_step_hafnia_less_silica_eV": -1.721, "slab_gap_eV": 3.407, "highest_filled_state_shares": {"O": 0.94, "Si": 0.05, "Hf": 0.0, "Sr": 0.01, "Ga": 0.0}, "lowest_empty_state_shares": {"O": 0.39, "Si": 0.0, "Hf": 0.61, "Sr": 0.0, "Ga": 0.0}, "threshold_shift_V": -0.175, "largest_force_left_eV_per_angstrom": 0.047, "dopants": {"Ga": {"effective_coordination_number": 3.91, "oxygen_bond_angstrom": 1.857, "share_of_its_oxygens_on_Si": 0.57, "share_of_its_oxygens_on_Hf": 0.43}, "Sr": {"effective_coordination_number": 5.03, "oxygen_bond_angstrom": 2.516, "share_of_its_oxygens_on_Si": 0.56, "share_of_its_oxygens_on_Hf": 0.56}}, "Si_O_Si_bridges": 41, "oxygens_on_one_Si": 14, "O_O_bonds": 0}, "structure_from_the_learned_potentials": {"cell_angstrom": [10.5, 10.5, 29.0], "elements": "O O O O Si Si O Si Si Si Si O O Si O O O O Si O O O Si O O O Si Si O Si Si Si Si O O O O Si O O O Si O Si O O O O Si O O O O O O Si Si O Si O O O O O Si O O O O Si O O Hf O O O O O O O O O O O O O O Hf O Hf O Hf O O Hf O O O O O Hf Hf O Hf O O O O O Hf O Hf Hf Hf O Hf O Hf O Hf O O O O O O Hf Hf Hf O Hf O O O Hf Hf Hf O O O O Hf Hf O O O O O Sr O O O Ga Sr O Sr Sr Sr O Ga Sr", "tags": "11100110101111110100100100100100010101110111101110000011010011101010010111211112112221122211221212112121222222211222121212121112221211212112111211111111111111111", "positions_angstrom": [[2.995, 4.146, 13.687], [1.972, 8.751, 11.277], [2.508, 7.159, 13.191], [1.158, 9.436, 7.286], [10.282, 9.322, 8.093], [6.509, 7.953, 15.542], [4.069, 2.193, 12.246], [3.871, 9.848, 6.601], [2.747, 3.115, 12.431], [7.702, 5.45, 6.552], [3.784, 0.213, 9.505], [6.496, 5.979, 10.903], [3.989, 6.97, 10.934], [7.248, 2.175, 15.112], [4.814, 7.886, 15.714], [8.187, 3.516, 14.775], [6.388, 6.367, 6.353], [0.185, 0.35, 11.626], [8.786, 3.986, 8.945], [4.925, 8.612, 6.431], [10.314, 4.382, 9.511], [4.45, 1.598, 8.922], [5.206, 7.167, 7.114], [6.104, 3.602, 11.988], [5.641, 7.363, 8.679], [8.546, 9.056, 5.513], [3.759, 9.161, 15.807], [4.771, 2.083, 7.409], [7.656, 3.997, 5.818], [1.334, 4.781, 10.029], [1.164, 9.407, 5.675], [3.706, 4.853, 8.009], [9.131, 0.048, 5.916], [4.756, 4.975, 9.254], [3.899, 6.18, 7.073], [7.889, 3.695, 10.223], [9.299, 10.493, 7.545], [7.21, 4.577, 11.397], [9.63, 2.435, 12.76], [7.17, 9.175, 16.385], [9.624, 7.906, 7.632], [1.171, 10.015, 10.643], [2.241, 0.552, 10.048], [9.189, 3.804, 13.505], [8.026, 0.843, 14.849], [0.422, 7.996, 5.267], [4.646, 9.949, 10.541], [6.84, 6.505, 16.312], [5.214, 6.379, 9.948], [3.931, 3.467, 7.177], [6.352, 2.299, 7.277], [4.395, 0.877, 6.366], [0.125, 0.099, 5.209], [2.744, 9.601, 5.416], [10.448, 4.578, 14.162], [0.308, 1.292, 12.962], [9.46, 7.758, 5.996], [6.84, 8.145, 13.992], [7.792, 2.586, 6.623], [8.871, 6.288, 5.776], [10.171, 7.753, 14.85], [8.39, 4.823, 12.502], [6.633, 2.301, 16.592], [8.246, 1.367, 5.634], [5.676, 2.147, 12.572], [8.867, 2.793, 7.834], [0.071, 0.289, 14.13], [2.251, 5.004, 8.708], [7.91, 5.144, 8.158], [2.434, 7.214, 11.567], [3.472, 9.816, 8.189], [0.045, 9.379, 9.657], [1.838, 2.698, 18.073], [3.105, 4.499, 18.038], [1.426, 9.546, 23.788], [1.14, 0.648, 17.963], [2.175, 8.717, 15.879], [8.298, 4.412, 18.159], [3.807, 9.964, 17.22], [6.669, 6.048, 23.791], [3.366, 9.591, 19.895], [0.486, 4.44, 17.919], [1.741, 7.796, 21.971], [9.484, 9.551, 23.738], [9.48, 6.055, 23.746], [8.393, 2.544, 20.055], [0.389, 2.546, 19.609], [5.521, 0.798, 23.36], [4.271, 4.306, 21.778], [8.113, 6.052, 22.269], [6.158, 0.591, 18.808], [4.379, 7.639, 19.722], [4.271, 0.798, 21.773], [6.997, 4.3, 21.975], [7.046, 6.146, 18.556], [6.996, 0.8, 21.975], [3.027, 6.011, 20.133], [4.227, 6.058, 23.736], [8.544, 7.659, 18.142], [6.028, 8.077, 18.729], [5.525, 4.3, 23.363], [4.354, 1.046, 19.554], [6.995, 7.8, 21.978], [4.388, 4.309, 19.64], [1.744, 0.798, 21.971], [9.523, 0.8, 21.785], [9.483, 2.55, 23.74], [6.67, 9.55, 23.791], [1.742, 4.302, 21.965], [2.859, 9.548, 22.255], [4.228, 9.551, 23.728], [9.984, 0.726, 19.635], [2.038, 9.308, 18.178], [0.278, 0.798, 23.366], [9.522, 4.302, 21.786], [5.521, 7.799, 23.364], [1.882, 5.889, 15.839], [0.279, 4.299, 23.367], [5.595, 2.696, 19.95], [0.276, 7.797, 23.369], [0.555, 9.478, 19.806], [1.425, 6.045, 23.789], [8.442, 9.492, 20.128], [1.426, 2.552, 23.782], [3.238, 7.476, 18.101], [0.383, 6.026, 19.889], [7.004, 2.705, 18.498], [2.862, 6.05, 22.258], [8.111, 9.55, 22.267], [4.228, 2.551, 23.727], [9.726, 4.273, 19.62], [6.67, 2.55, 23.787], [5.799, 4.454, 18.075], [3.015, 2.626, 20.142], [8.113, 2.55, 22.266], [9.83, 7.786, 19.684], [2.86, 2.551, 22.253], [3.724, 1.932, 17.91], [1.819, 2.858, 16.061], [9.524, 7.797, 21.785], [8.344, 6.052, 20.151], [1.746, 6.017, 18.356], [7.358, 9.579, 18.337], [4.27, 7.798, 21.775], [0.672, 7.764, 17.966], [2.069, 3.729, 11.072], [1.376, 6.199, 10.857], [5.849, 2.421, 14.219], [3.901, 1.684, 15.529], [5.574, 5.991, 19.988], [1.706, 2.059, 13.08], [4.053, 10.084, 14.549], [1.419, 7.412, 14.722], [4.924, 9.094, 12.584], [6.427, 0.794, 12.278], [9.818, 9.922, 16.045], [4.48, 5.431, 16.061], [8.314, 9.954, 13.0], [8.796, 0.575, 18.049], [1.593, 4.264, 14.935], [9.325, 5.888, 16.044]]}, "structure_after_r2SCAN": {"cell_angstrom": [10.5, 10.5, 29.0], "elements": "O O O O Si Si O Si Si Si Si O O Si O O O O Si O O O Si O O O Si Si O Si Si Si Si O O O O Si O O O Si O Si O O O O Si O O O O O O Si Si O Si O O O O O Si O O O O Si O O Hf O O O O O O O O O O O O O O Hf O Hf O Hf O O Hf O O O O O Hf Hf O Hf O O O O O Hf O Hf Hf Hf O Hf O Hf O Hf O O O O O O Hf Hf Hf O Hf O O O Hf Hf Hf O O O O Hf Hf O O O O O Sr O O O Ga Sr O Sr Sr Sr O Ga Sr", "tags": "11100110101111110100100100100100010101110111101110000011010011101010010111211112112221122211221212112121222222211222121212121112221211212112111211111111111111111", "positions_angstrom": [[2.847, 4.223, 13.74], [1.966, 8.818, 11.304], [2.32, 7.168, 13.173], [1.158, 9.436, 7.286], [10.282, 9.322, 8.093], [6.155, 8.188, 15.492], [3.903, 2.278, 12.254], [3.871, 9.848, 6.601], [2.592, 3.194, 12.476], [7.702, 5.45, 6.552], [3.806, 0.209, 9.492], [6.446, 6.024, 10.889], [3.917, 6.983, 10.937], [7.065, 2.275, 15.073], [4.46, 8.122, 15.585], [8.05, 3.583, 14.729], [6.388, 6.367, 6.353], [0.178, 0.454, 11.557], [8.786, 3.986, 8.945], [4.925, 8.612, 6.431], [10.292, 4.408, 9.495], [4.45, 1.598, 8.922], [5.206, 7.167, 7.114], [5.976, 3.646, 11.902], [5.641, 7.363, 8.679], [8.546, 9.056, 5.513], [3.372, 9.38, 15.68], [4.771, 2.083, 7.409], [7.656, 3.997, 5.818], [1.294, 4.836, 10.004], [1.164, 9.407, 5.675], [3.706, 4.853, 8.009], [9.131, 0.048, 5.916], [4.737, 4.995, 9.264], [3.899, 6.18, 7.073], [7.856, 3.702, 10.209], [9.299, 10.493, 7.545], [7.117, 4.597, 11.334], [9.49, 2.474, 12.713], [6.737, 9.432, 16.341], [9.624, 7.906, 7.632], [1.169, 10.07, 10.629], [2.279, 0.571, 10.051], [9.05, 3.844, 13.448], [7.817, 0.928, 14.806], [0.422, 7.996, 5.267], [4.7, 9.909, 10.473], [6.481, 6.755, 16.282], [5.161, 6.415, 9.949], [3.931, 3.467, 7.177], [6.352, 2.299, 7.277], [4.395, 0.877, 6.366], [0.125, 0.099, 5.209], [2.744, 9.601, 5.416], [10.271, 4.68, 14.085], [0.177, 1.336, 12.929], [9.46, 7.758, 5.996], [6.578, 8.317, 13.961], [7.792, 2.586, 6.623], [8.871, 6.288, 5.776], [9.864, 7.802, 14.736], [8.254, 4.87, 12.468], [6.446, 2.486, 16.546], [8.246, 1.367, 5.634], [5.511, 2.236, 12.55], [8.867, 2.793, 7.834], [-0.15, 0.297, 14.044], [2.251, 5.004, 8.708], [7.91, 5.144, 8.158], [2.355, 7.25, 11.546], [3.472, 9.816, 8.189], [0.066, 9.39, 9.653], [1.504, 2.941, 18.037], [2.761, 4.752, 17.978], [1.056, 9.832, 23.724], [0.82, 0.907, 17.945], [1.82, 8.877, 15.754], [7.958, 4.704, 18.09], [3.424, 10.211, 17.076], [6.299, 6.334, 23.727], [3.035, 9.87, 19.822], [0.146, 4.685, 17.85], [1.371, 8.082, 21.907], [9.114, 9.837, 23.674], [9.11, 6.341, 23.681], [8.03, 2.829, 19.978], [0.029, 2.814, 19.558], [5.151, 1.084, 23.295], [3.901, 4.591, 21.714], [7.743, 6.337, 22.205], [5.827, 0.884, 18.758], [4.03, 7.911, 19.66], [3.901, 1.084, 21.709], [6.626, 4.586, 21.911], [6.701, 6.443, 18.496], [6.625, 1.085, 21.911], [2.664, 6.287, 20.067], [3.857, 6.344, 23.672], [8.203, 7.955, 18.065], [5.701, 8.379, 18.734], [5.155, 4.586, 23.298], [4.04, 1.332, 19.53], [6.625, 8.086, 21.913], [4.032, 4.585, 19.577], [1.374, 1.084, 21.907], [9.153, 1.086, 21.721], [9.113, 2.835, 23.676], [6.3, 9.836, 23.727], [1.371, 4.588, 21.901], [2.489, 9.833, 22.191], [3.858, 9.837, 23.664], [9.653, 0.971, 19.572], [1.719, 9.584, 18.13], [-0.092, 1.084, 23.302], [9.152, 4.588, 21.722], [5.15, 8.085, 23.299], [1.61, 6.058, 15.795], [-0.091, 4.585, 23.302], [5.247, 2.985, 19.916], [-0.094, 8.083, 23.305], [0.225, 9.737, 19.781], [1.055, 6.33, 23.725], [8.09, 9.775, 20.071], [1.056, 2.838, 23.718], [2.912, 7.735, 18.033], [0.026, 6.296, 19.803], [6.651, 3.004, 18.448], [2.491, 6.336, 22.194], [7.741, 9.836, 22.203], [3.858, 2.836, 23.663], [9.384, 4.542, 19.549], [6.299, 2.835, 23.722], [5.451, 4.708, 18.0], [2.659, 2.908, 20.08], [7.743, 2.835, 22.201], [9.482, 8.064, 19.616], [2.49, 2.837, 22.189], [3.409, 2.17, 17.88], [1.537, 3.024, 16.036], [9.153, 8.082, 21.721], [7.988, 6.348, 20.086], [1.399, 6.283, 18.269], [7.019, 9.875, 18.264], [3.9, 8.084, 21.711], [0.342, 8.057, 17.912], [1.951, 3.811, 11.111], [1.303, 6.281, 10.776], [5.68, 2.541, 14.182], [3.686, 1.885, 15.52], [5.217, 6.259, 19.904], [1.543, 2.151, 13.137], [3.664, 10.323, 14.438], [1.127, 7.523, 14.628], [4.674, 9.247, 12.592], [6.235, 0.87, 12.266], [9.521, 9.974, 15.984], [4.154, 5.652, 15.974], [8.115, 10.033, 12.902], [8.521, 0.764, 17.964], [1.374, 4.418, 14.907], [8.933, 5.945, 15.896]]}, "run_times": ["melt and quench of 2 cells with the learned potential PET-MAD, 64 runs (161 atoms): 2,079 to 7,228 s each on 4 vCPUs (AMD EPYC, Intel Xeon).", "r²SCAN relaxation, 128 runs (161 atoms): 100 to 903 s each on 16 vCPUs (AMD EPYC, Intel Xeon).", "HSE06 single point, 4 runs (161 atoms): 386 to 603 s each on 16 vCPUs (AMD EPYC)."]}